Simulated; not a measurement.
{"material": "Zr₂Cu on BeTe(110)", "family": "metallic compounds on III–V and II–VI semiconductors", "design": {"semiconductor": "BeTe", "face": "(110)", "contact": "Zr2Cu"}, "name": "Zr₂Cu on BeTe(110)", "semiconductor": "BeTe", "semiconductor_face": "(110)", "contact": "Zr2Cu", "contact_structure": "relaxed from COD 1524981", "contact_space_group": "I4/mmm", "spin": "none, so any magnetic order is left out", "terminating_element": null, "segregated_element": null, "method": "Periodic cells of alternating semiconductor and contact, each with two interfaces and its own orientation of the contact, which takes the strain. The learned potential PET-MAD chose each cell's endings and arrangement. Our DFT code then relaxed all but the semiconductor's middle in r²SCAN (PAW, 480 eV). A barrier joins r²SCAN's Fermi level to the bulk's HSE06 band edges through the electrostatic potential in that middle, with spin–orbit coupling in the valence edge. It and the interface energy are means of the cell's two interfaces. The interface energy is against the bulk semiconductor and the strained contact, whose strain energy is the learned potential's, at the chemical potentials given, which are in the middle of any range that is left free, and against the pure element for any added atoms. That with no reservoir has each cell at the potentials that favour it least, of those that the two crystals allow. A relaxation has settled once its forces are under 0.12 eV/Å and the next step promises under 0.03 eV, or once they are under 0.35 eV/Å and two steps have gained under 0.03 eV.", "check_against_measurements": {"summary": "This method failed its comparison with measurements on such contacts. Against 47 published barriers of cleanly laid contacts on III–V crystals, nearly all pure metals and two on an antimony-covered face, it was 0.30 eV off (root mean square), and 0.19 eV too low on average. The difference between two contacts on one crystal was 0.22 eV off, which is worse than the 0.17 eV of predicting none, though the difference between two semiconductors under one metal did beat that. These compounds, the ordered alloys and interface energies are unchecked. So these values are this method's, and aren't known to be a real contact's.", "properties": {}}, "notes": ["every interface is clean and at 0 K; the search lets the outer 3 to 4 Å of each crystal mix, which for a reactive metal can take up most or all of the contact, as that may be only 11 Å thick", "the search is short and can miss the lowest arrangement, and the barriers have no image lowering or band bending", "the k-mesh is shifted to leave out the zone's centre, so states at a band's very edge aren't sampled; a negative barrier means that the Fermi level lies in the band, and its size is rough", "VASP supplied the band edges' small steps from the k-mesh to the true extrema, and the spin–orbit shift", "the comparison with measurements above has no II–VI crystal; in a separate one, electron barriers on ZnS, ZnTe and CdTe were nearly 0.4 eV too low"], "caution": "Some of these results are doubtful; see the notes after them.", "electron_barrier_eV": 1.44, "hole_barrier_eV": 0.97, "hse06_band_gap_eV": 2.41, "interface_energy_J_per_m2": 0.18, "interface_energy_with_no_reservoir_J_per_m2": 0.52, "values_are": "means over the cells", "cells_without_a_result": 0, "barrier_standard_error_eV": 0.13, "barrier_standard_error_is": "from the difference between a cell's two interfaces", "chemical_potentials_against_the_elements_eV": {"Be": -0.47, "Te": -0.47, "Zr": -0.1, "Cu": -0.2}, "cells": [{"contact_face": "(101)", "contact_strains_percent": [-0.5, -2.8], "area_angstrom2": 90.6, "formula": "Be45Cu20Te52Zr45", "electron_barrier_eV": 1.35, "hole_barrier_eV": 1.06, "interface_energy_J_per_m2": 0.04, "rough_electron_barriers_at_the_semiconductors_upper_and_lower_faces_from_the_field_in_its_middle_eV": [0.89, 1.8], "depth_of_the_deepest_atom_whose_bonding_differs_from_the_bulks_angstrom": 4.0, "k_mesh": [4, 4, 1], "largest_force_eV_per_angstrom": 0.105, "relaxation_settled": true, "thickest_mixed_layer_angstrom": 0.3, "contact_atoms": 65, "contact_atoms_over_3.6_angstrom_from_the_semiconductors": 36, "structure_from_the_learned_potential": {"lattice_angstrom": [[8.005, 5.66, 0.0], [-8.005, 5.66, 0.0], [-2.328, 2.143, 38.688]], "species": ["Zr", "Zr", "Zr", "Zr", "Zr", "Cu", "Cu", "Cu", "Cu", "Cu", "Zr", "Zr", "Zr", "Zr", "Zr", "Zr", "Zr", "Zr", "Zr", "Zr", "Te", "Te", "Te", "Te", "Be", "Te", "Te", "Te", "Te", "Be", "Be", "Be", "Be", "Be", "Be", "Be", "Te", "Te", "Te", "Te", "Te", "Te", "Te", "Te", "Be", "Be", "Be", "Be", "Te", "Te", "Te", "Te", "Be", "Be", "Be", "Be", "Te", "Te", "Te", "Te", "Be", "Be", "Be", "Be", "Te", "Te", "Te", "Te", "Be", "Be", "Be", "Be", "Te", "Te", "Te", "Te", "Be", "Be", "Be", "Be", "Te", "Te", "Te", "Te", "Be", "Be", "Be", "Be", "Te", "Te", "Te", "Te", "Be", "Be", "Be", "Be", "Te", "Te", "Te", "Te", "Be", "Be", "Be", "Be", "Be", "Be", "Te", "Be", "Be", "Te", "Te", "Te", "Te", "Te", "Te", "Te", "Zr", "Zr", "Zr", "Zr", "Zr", "Be", "Cu", "Cu", "Cu", "Cu", "Cu", "Zr", "Zr", "Zr", "Zr", "Zr", "Zr", "Zr", "Zr", "Zr", "Zr", "Cu", "Cu", "Cu", "Cu", "Cu", "Zr", "Zr", "Zr", "Zr", "Zr", "Zr", "Zr", "Zr", "Zr", "Zr", "Cu", "Cu", "Cu", "Cu", "Cu", "Zr", "Zr", "Zr", "Zr", "Zr"], "cartesian_positions_angstrom": [[5.832, 6.964, -16.336], [2.658, 6.871, -16.328], [1.057, 1.177, -16.253], [-0.482, 6.845, -16.188], [-3.702, 6.797, -16.267], [-3.832, 3.255, -15.274], [1.044, 8.936, -15.329], [-0.436, 3.081, -15.106], [2.738, 2.902, -14.934], [-2.175, 8.622, -14.866], [7.254, 5.304, -14.301], [1.282, 5.205, -14.193], [-2.08, 5.184, -14.205], [-5.452, 5.334, -14.163], [4.317, 5.441, -14.098], [2.541, 7.953, -13.1], [-2.176, 2.218, -12.953], [-0.504, 7.462, -12.8], [-3.556, 7.396, -12.81], [1.097, 1.984, -12.757], [-0.347, 4.432, -11.936], [0.553, 10.172, -11.954], [3.202, 4.106, -11.878], [-3.836, 4.466, -11.91], [4.037, 6.366, -11.349], [1.937, 7.178, -10.209], [6.082, 7.022, -10.111], [-2.018, 7.284, -10.071], [-6.023, 7.087, -9.877], [-0.061, 5.769, -9.898], [-3.965, 5.786, -9.838], [0.073, 11.293, -9.814], [-1.991, 2.79, -8.045], [2.017, 8.478, -8.04], [2.078, 2.937, -7.923], [-2.103, 8.606, -7.917], [-0.009, 4.258, -8.005], [-3.974, 4.22, -8.001], [3.992, 4.361, -8.042], [-0.001, 9.845, -7.939], [2.001, 7.075, -6.004], [-2.001, 7.075, -6.004], [-2.001, 1.415, -6.004], [2.001, 1.415, -6.004], [-4.002, 5.66, -6.004], [-8.005, 5.66, -6.004], [0.0, 5.66, -6.004], [4.002, 5.66, -6.004], [-4.002, 4.245, -4.002], [0.0, 9.905, -4.002], [0.0, 4.245, -4.002], [4.002, 4.245, -4.002], [-2.001, 8.49, -4.002], [2.001, 2.83, -4.002], [2.001, 8.49, -4.002], [-2.001, 2.83, -4.002], [-2.001, 7.075, -2.001], [2.001, 1.415, -2.001], [2.001, 7.075, -2.001], [-2.001, 1.415, -2.001], [0.0, 0.0, -2.001], [4.002, 5.66, -2.001], [-4.002, 5.66, -2.001], [0.0, 5.66, -2.001], [0.0, 9.905, 0.0], [4.002, 4.245, 0.0], [-4.002, 4.245, 0.0], [0.0, 4.245, 0.0], [2.001, 2.83, 0.0], [-2.001, 2.83, 0.0], [-2.001, 8.49, 0.0], [2.001, 8.49, 0.0], [2.001, 1.415, 2.001], [-2.001, 1.415, 2.001], [-2.001, 7.075, 2.001], [2.001, 7.075, 2.001], [4.002, 5.66, 2.001], [0.0, 5.66, 2.001], [-8.005, 5.66, 2.001], [-4.002, 5.66, 2.001], [4.002, 4.245, 4.002], [0.0, 4.245, 4.002], [0.0, 9.905, 4.002], [-4.002, 4.245, 4.002], [-2.001, 2.83, 4.002], [2.001, 8.49, 4.002], [2.001, 2.83, 4.002], [-2.001, 8.49, 4.002], [-2.001, 1.415, 6.004], [2.001, 7.075, 6.004], [2.001, 1.415, 6.004], [-2.001, 7.075, 6.004], [0.0, 5.66, 6.004], [-4.002, 5.66, 6.004], [4.002, 5.66, 6.004], [0.0, 0.0, 6.004], [-0.002, 9.896, 8.006], [-4.007, 4.241, 8.016], [-0.023, 4.219, 8.001], [4.02, 4.216, 8.001], [1.999, 2.892, 7.897], [-2.037, 2.835, 7.982], [1.998, 8.502, 7.991], [-1.974, 8.486, 7.995], [-8.012, 5.789, 9.879], [-3.997, 5.771, 9.91], [-5.996, 7.144, 9.84], [3.98, 5.567, 9.995], [0.017, 5.552, 10.002], [5.905, 7.088, 10.032], [1.995, 7.024, 10.041], [-1.91, 7.08, 10.07], [-0.12, 10.118, 11.924], [-3.901, 4.454, 11.99], [0.051, 4.165, 12.17], [3.931, 4.225, 12.192], [0.312, 7.138, 12.593], [3.566, 7.156, 12.651], [-6.059, 6.666, 12.71], [-1.158, 1.463, 12.872], [-2.949, 7.163, 12.902], [1.965, 9.525, 12.888], [3.256, 2.686, 14.452], [0.624, 2.681, 14.446], [-1.157, 8.25, 14.524], [-2.904, 2.607, 14.523], [1.9, 8.167, 14.525], [1.941, 5.047, 14.519], [-1.304, 4.867, 14.764], [0.362, 10.468, 14.92], [-4.496, 4.798, 14.956], [5.181, 4.846, 14.84], [-2.913, 7.21, 16.201], [-1.2, 1.538, 16.184], [3.547, 7.082, 16.257], [0.337, 7.055, 16.28], [1.941, 1.461, 16.274], [-2.858, 3.688, 16.9], [0.476, 3.888, 16.722], [1.904, 9.31, 16.965], [3.374, 3.882, 16.729], [-1.202, 9.329, 16.914], [5.146, 5.471, 18.255], [0.327, 11.152, 18.313], [1.949, 5.478, 18.412], [-4.445, 5.488, 18.312], [-1.258, 5.473, 18.273], [-2.834, 8.048, 19.211], [0.349, 8.019, 19.258], [1.964, 2.383, 19.193], [3.513, 8.04, 19.217], [-1.259, 2.385, 19.167], [-2.796, 4.385, 20.375], [0.326, 4.376, 20.434], [1.915, 10.168, 20.378], [3.606, 4.382, 20.448], [-1.332, 10.129, 20.418], [5.084, 6.554, 21.385], [0.328, 0.89, 21.384], [1.95, 6.492, 21.585], [-4.402, 6.527, 21.389], [-1.228, 6.487, 21.451]]}, "structure_relaxed_in_r2scan": {"lattice_angstrom": [[8.005, 5.66, 0.0], [-8.005, 5.66, 0.0], [-2.333, 2.018, 38.65]], "species": ["Zr", "Zr", "Zr", "Zr", "Zr", "Cu", "Cu", "Cu", "Cu", "Cu", "Zr", "Zr", "Zr", "Zr", "Zr", "Zr", "Zr", "Zr", "Zr", "Zr", "Te", "Te", "Te", "Te", "Be", "Te", "Te", "Te", "Te", "Be", "Be", "Be", "Be", "Be", "Be", "Be", "Te", "Te", "Te", "Te", "Te", "Te", "Te", "Te", "Be", "Be", "Be", "Be", "Te", "Te", "Te", "Te", "Be", "Be", "Be", "Be", "Te", "Te", "Te", "Te", "Be", "Be", "Be", "Be", "Te", "Te", "Te", "Te", "Be", "Be", "Be", "Be", "Te", "Te", "Te", "Te", "Be", "Be", "Be", "Be", "Te", "Te", "Te", "Te", "Be", "Be", "Be", "Be", "Te", "Te", "Te", "Te", "Be", "Be", "Be", "Be", "Te", "Te", "Te", "Te", "Be", "Be", "Be", "Be", "Be", "Be", "Te", "Be", "Be", "Te", "Te", "Te", "Te", "Te", "Te", "Te", "Zr", "Zr", "Zr", "Zr", "Zr", "Be", "Cu", "Cu", "Cu", "Cu", "Cu", "Zr", "Zr", "Zr", "Zr", "Zr", "Zr", "Zr", "Zr", "Zr", "Zr", "Cu", "Cu", "Cu", "Cu", "Cu", "Zr", "Zr", "Zr", "Zr", "Zr", "Zr", "Zr", "Zr", "Zr", "Zr", "Cu", "Cu", "Cu", "Cu", "Cu", "Zr", "Zr", "Zr", "Zr", "Zr"], "cartesian_positions_angstrom": [[5.825, 6.998, -16.326], [2.661, 6.918, -16.304], [1.069, 1.23, -16.253], [-0.485, 6.9, -16.149], [-3.686, 6.866, -16.259], [-3.838, 3.252, -15.272], [1.044, 8.967, -15.328], [-0.402, 3.093, -15.12], [2.747, 2.949, -14.945], [-2.173, 8.698, -14.842], [7.261, 5.401, -14.28], [1.287, 5.248, -14.181], [-2.071, 5.186, -14.207], [-5.424, 5.339, -14.184], [4.331, 5.465, -14.102], [2.53, 7.937, -13.101], [-2.164, 2.213, -13.016], [-0.492, 7.445, -12.799], [-3.549, 7.414, -12.819], [1.125, 1.959, -12.816], [-0.326, 4.406, -11.938], [0.547, 10.146, -11.981], [3.244, 4.122, -11.854], [-3.836, 4.464, -11.916], [4.048, 6.382, -11.343], [1.939, 7.152, -10.199], [6.053, 7.0, -10.099], [-2.033, 7.243, -10.042], [-6.037, 7.067, -9.885], [-0.066, 5.75, -9.906], [-3.983, 5.757, -9.846], [0.052, 11.295, -9.84], [-1.998, 2.789, -8.062], [2.01, 8.476, -8.058], [2.063, 2.919, -7.942], [-2.092, 8.595, -7.932], [-0.01, 4.255, -7.997], [-3.984, 4.22, -7.988], [3.987, 4.33, -8.004], [-0.005, 9.853, -7.943], [2.001, 7.075, -6.004], [-2.001, 7.075, -6.004], [-2.001, 1.415, -6.004], [2.001, 1.415, -6.004], [-4.002, 5.66, -6.004], [-8.005, 5.66, -6.004], [0.0, 5.66, -6.004], [4.002, 5.66, -6.004], [-4.002, 4.245, -4.002], [0.0, 9.905, -4.002], [0.0, 4.245, -4.002], [4.002, 4.245, -4.002], [-2.001, 8.49, -4.002], [2.001, 2.83, -4.002], [2.001, 8.49, -4.002], [-2.001, 2.83, -4.002], [-2.001, 7.075, -2.001], [2.001, 1.415, -2.001], [2.001, 7.075, -2.001], [-2.001, 1.415, -2.001], [0.0, 0.0, -2.001], [4.002, 5.66, -2.001], [-4.002, 5.66, -2.001], [0.0, 5.66, -2.001], [0.0, 9.905, 0.0], [4.002, 4.245, 0.0], [-4.002, 4.245, 0.0], [0.0, 4.245, 0.0], [2.001, 2.83, 0.0], [-2.001, 2.83, 0.0], [-2.001, 8.49, 0.0], [2.001, 8.49, 0.0], [2.001, 1.415, 2.001], [-2.001, 1.415, 2.001], [-2.001, 7.075, 2.001], [2.001, 7.075, 2.001], [4.002, 5.66, 2.001], [0.0, 5.66, 2.001], [-8.005, 5.66, 2.001], [-4.002, 5.66, 2.001], [4.002, 4.245, 4.002], [0.0, 4.245, 4.002], [0.0, 9.905, 4.002], [-4.002, 4.245, 4.002], [-2.001, 2.83, 4.002], [2.001, 8.49, 4.002], [2.001, 2.83, 4.002], [-2.001, 8.49, 4.002], [-2.001, 1.415, 6.004], [2.001, 7.075, 6.004], [2.001, 1.415, 6.004], [-2.001, 7.075, 6.004], [0.0, 5.66, 6.004], [-4.002, 5.66, 6.004], [4.002, 5.66, 6.004], [0.0, 0.0, 6.004], [-0.007, 9.902, 8.003], [-4.005, 4.241, 8.004], [-0.023, 4.231, 8.001], [4.016, 4.23, 8.004], [1.997, 2.894, 7.916], [-2.032, 2.838, 7.999], [1.996, 8.506, 8.008], [-1.98, 8.493, 8.009], [-8.014, 5.776, 9.902], [-4.008, 5.763, 9.91], [-6.004, 7.104, 9.81], [3.97, 5.582, 10.005], [0.007, 5.574, 10.006], [5.9, 7.093, 10.032], [1.988, 7.036, 10.024], [-1.928, 7.091, 10.059], [-0.184, 10.145, 11.99], [-3.866, 4.494, 12.025], [0.046, 4.188, 12.148], [3.902, 4.223, 12.166], [0.287, 7.127, 12.574], [3.624, 7.143, 12.609], [-6.053, 6.665, 12.701], [-1.112, 1.532, 12.882], [-2.981, 7.224, 12.918], [1.969, 9.579, 12.892], [3.232, 2.686, 14.46], [0.655, 2.687, 14.454], [-1.114, 8.261, 14.484], [-2.946, 2.631, 14.48], [1.927, 8.147, 14.484], [1.954, 5.058, 14.502], [-1.325, 4.902, 14.722], [0.398, 10.503, 14.943], [-4.509, 4.846, 14.971], [5.225, 4.875, 14.78], [-2.898, 7.217, 16.214], [-1.208, 1.541, 16.18], [3.555, 7.058, 16.286], [0.352, 7.036, 16.302], [1.943, 1.486, 16.307], [-2.871, 3.704, 16.873], [0.458, 3.918, 16.688], [1.928, 9.292, 16.944], [3.404, 3.91, 16.696], [-1.179, 9.332, 16.882], [5.173, 5.447, 18.265], [0.334, 11.134, 18.325], [1.954, 5.453, 18.436], [-4.448, 5.474, 18.337], [-1.269, 5.463, 18.304], [-2.836, 8.038, 19.207], [0.351, 7.997, 19.246], [1.965, 2.386, 19.18], [3.522, 8.007, 19.223], [-1.256, 2.367, 19.146], [-2.799, 4.343, 20.408], [0.325, 4.341, 20.462], [1.902, 10.117, 20.397], [3.618, 4.346, 20.47], [-1.318, 10.082, 20.464], [5.098, 6.495, 21.367], [0.343, 0.853, 21.354], [1.945, 6.446, 21.573], [-4.422, 6.481, 21.376], [-1.248, 6.45, 21.434]]}}, {"contact_face": "(001)", "contact_strains_percent": [1.6, -4.2], "area_angstrom2": 90.6, "formula": "Be46Cu18Te53Zr44", "electron_barrier_eV": 1.51, "hole_barrier_eV": 0.9, "interface_energy_J_per_m2": 0.14, "rough_electron_barriers_at_the_semiconductors_upper_and_lower_faces_from_the_field_in_its_middle_eV": [1.66, 1.36], "k_mesh": [4, 2, 1], "largest_force_eV_per_angstrom": 0.057, "relaxation_settled": true, "thickest_mixed_layer_angstrom": 2.2, "contact_atoms": 62, "contact_atoms_over_3.6_angstrom_from_the_semiconductors": 33, "structure_from_the_learned_potential": {"lattice_angstrom": [[4.002, 5.66, 0.0], [-12.007, 5.66, 0.0], [1.998, -3.587, 39.054]], "species": ["Cu", "Cu", "Cu", "Cu", "Cu", "Cu", "Cu", "Cu", "Cu", "Be", "Zr", "Zr", "Zr", "Zr", "Zr", "Zr", "Zr", "Zr", "Te", "Te", "Te", "Te", "Te", "Te", "Te", "Te", "Be", "Be", "Be", "Be", "Be", "Be", "Be", "Be", "Te", "Te", "Te", "Te", "Te", "Te", "Te", "Te", "Be", "Be", "Be", "Be", "Te", "Te", "Te", "Te", "Be", "Be", "Be", "Be", "Te", "Te", "Te", "Te", "Be", "Be", "Be", "Be", "Te", "Te", "Te", "Te", "Be", "Be", "Be", "Be", "Te", "Te", "Te", "Te", "Be", "Be", "Be", "Be", "Te", "Te", "Te", "Te", "Be", "Be", "Be", "Be", "Te", "Te", "Te", "Te", "Be", "Be", "Be", "Be", "Te", "Te", "Te", "Te", "Be", "Be", "Be", "Be", "Be", "Be", "Be", "Be", "Te", "Te", "Te", "Te", "Te", "Te", "Te", "Be", "Zr", "Te", "Zr", "Zr", "Zr", "Zr", "Zr", "Te", "Zr", "Zr", "Zr", "Zr", "Zr", "Zr", "Zr", "Zr", "Zr", "Zr", "Zr", "Zr", "Cu", "Cu", "Cu", "Cu", "Cu", "Cu", "Cu", "Cu", "Cu", "Zr", "Zr", "Zr", "Zr", "Zr", "Zr", "Zr", "Zr", "Zr", "Zr", "Zr", "Zr", "Zr", "Zr", "Zr", "Zr", "Zr", "Zr"], "cartesian_positions_angstrom": [[-6.859, 7.838, -15.218], [2.945, 6.313, -15.217], [-9.845, 8.438, -15.122], [-4.013, 4.073, -15.021], [-0.542, 3.335, -15.046], [-10.181, 5.654, -15.08], [-7.462, 4.885, -14.985], [-3.845, 7.572, -14.901], [-0.263, 6.897, -14.923], [-8.027, 9.937, -14.363], [1.428, 4.894, -13.66], [-2.051, 5.433, -13.52], [-5.582, 9.243, -13.445], [-5.488, 6.062, -13.366], [-1.91, 8.485, -13.258], [-2.413, 2.365, -13.178], [-8.535, 7.182, -13.157], [0.517, 1.322, -13.111], [-8.124, 9.895, -11.947], [-7.63, 4.659, -11.798], [-0.283, 3.907, -11.693], [-3.975, 4.264, -11.656], [-1.99, 7.102, -10.182], [-10.0, 7.056, -10.165], [-2.125, 1.289, -10.122], [-5.894, 7.268, -10.1], [-8.042, 11.37, -9.899], [-0.107, 5.583, -9.847], [-3.992, 5.793, -9.768], [-7.877, 5.869, -9.756], [-2.039, 2.754, -8.047], [-10.02, 8.48, -8.044], [-1.979, 8.476, -8.038], [-5.953, 8.546, -7.999], [-8.002, 9.884, -8.002], [-7.952, 4.266, -7.96], [-3.996, 4.222, -7.94], [-0.039, 4.167, -7.933], [-6.004, 7.075, -6.004], [-2.001, 7.075, -6.004], [-10.006, 7.075, -6.004], [-2.001, 1.415, -6.004], [-8.005, 5.66, -6.004], [-4.002, 5.66, -6.004], [0.0, 0.0, -6.004], [0.0, 5.66, -6.004], [-8.005, 4.245, -4.002], [-4.002, 4.245, -4.002], [-8.005, 9.905, -4.002], [0.0, 4.245, -4.002], [-6.004, 8.49, -4.002], [-6.004, 2.83, -4.002], [2.001, 2.83, -4.002], [-2.001, 2.83, -4.002], [-6.004, 7.075, -2.001], [-2.001, 7.075, -2.001], [-10.006, 7.075, -2.001], [-2.001, 1.415, -2.001], [-8.005, 5.66, -2.001], [-4.002, 5.66, -2.001], [0.0, 0.0, -2.001], [0.0, 5.66, -2.001], [-8.005, 4.245, 0.0], [-4.002, 4.245, 0.0], [-8.005, 9.905, 0.0], [0.0, 4.245, 0.0], [-6.004, 8.49, 0.0], [-6.004, 2.83, 0.0], [2.001, 2.83, 0.0], [-2.001, 2.83, 0.0], [-6.004, 7.075, 2.001], [-2.001, 7.075, 2.001], [-10.006, 7.075, 2.001], [-2.001, 1.415, 2.001], [-8.005, 5.66, 2.001], [-4.002, 5.66, 2.001], [0.0, 0.0, 2.001], [0.0, 5.66, 2.001], [-8.005, 4.245, 4.002], [-4.002, 4.245, 4.002], [-8.005, 9.905, 4.002], [0.0, 4.245, 4.002], [-6.004, 8.49, 4.002], [-6.004, 2.83, 4.002], [2.001, 2.83, 4.002], [-2.001, 2.83, 4.002], [-6.004, 7.075, 6.004], [-2.001, 7.075, 6.004], [-10.006, 7.075, 6.004], [-2.001, 1.415, 6.004], [-8.005, 5.66, 6.004], [-4.002, 5.66, 6.004], [0.0, 0.0, 6.004], [0.0, 5.66, 6.004], [-4.039, 4.147, 7.949], [-8.018, 4.224, 7.99], [-0.002, 4.245, 8.011], [-7.955, 9.991, 8.068], [-9.937, 8.549, 7.979], [-6.01, 8.51, 7.995], [-1.996, 2.806, 8.003], [-2.072, 8.431, 8.034], [-4.073, 5.599, 9.809], [-8.091, 5.721, 9.888], [-11.844, 5.923, 9.976], [-0.042, 5.66, 9.986], [-6.044, 7.045, 9.989], [-2.024, 1.421, 10.035], [-9.88, 7.315, 10.02], [-2.108, 7.02, 10.093], [-8.061, 4.354, 11.997], [-4.153, 4.131, 12.042], [-0.163, 4.328, 12.087], [-2.049, 2.83, 12.043], [-4.266, 7.165, 12.287], [-7.51, 11.138, 12.461], [-2.446, 5.515, 14.125], [-6.319, 3.295, 14.137], [-9.169, 6.75, 14.199], [-5.804, 9.341, 14.244], [-0.4, 2.053, 14.272], [-6.109, 6.371, 14.481], [-3.33, 2.44, 14.554], [-8.833, 9.982, 14.66], [0.364, 5.089, 14.78], [-4.151, 7.592, 16.338], [-7.86, 4.963, 16.496], [-4.685, 4.473, 16.497], [-10.849, 5.55, 16.622], [-7.365, 8.054, 16.598], [-1.168, 6.984, 16.622], [1.492, 2.928, 16.593], [-1.595, 3.818, 16.62], [2.117, 6.343, 16.782], [-0.21, 1.99, 18.454], [-8.741, 9.908, 18.236], [-9.191, 7.015, 18.422], [-3.387, 2.601, 18.282], [0.293, 4.936, 18.243], [-2.445, 8.86, 18.297], [-2.971, 5.635, 18.312], [-5.544, 9.318, 18.33], [-5.92, 6.273, 18.247], [-10.968, 5.69, 20.04], [-7.361, 8.218, 20.048], [-7.787, 5.081, 19.91], [1.972, 6.287, 20.18], [1.536, 3.22, 20.172], [-1.071, 6.842, 20.05], [-1.574, 3.751, 20.136], [-4.202, 7.503, 19.92], [-4.67, 4.337, 20.045], [-0.204, 1.906, 22.353], [-8.593, 10.11, 22.357], [-9.112, 6.953, 22.196], [-3.368, 2.447, 22.369], [0.126, 5.017, 22.415], [-2.494, 8.737, 22.108], [-2.986, 5.645, 22.206], [-5.456, 9.455, 22.042], [-6.035, 6.286, 22.138]]}, "structure_relaxed_in_r2scan": {"lattice_angstrom": [[4.002, 5.66, 0.0], [-12.007, 5.66, 0.0], [2.039, -3.606, 39.143]], "species": ["Cu", "Cu", "Cu", "Cu", "Cu", "Cu", "Cu", "Cu", "Cu", "Be", "Zr", "Zr", "Zr", "Zr", "Zr", "Zr", "Zr", "Zr", "Te", "Te", "Te", "Te", "Te", "Te", "Te", "Te", "Be", "Be", "Be", "Be", "Be", "Be", "Be", "Be", "Te", "Te", "Te", "Te", "Te", "Te", "Te", "Te", "Be", "Be", "Be", "Be", "Te", "Te", "Te", "Te", "Be", "Be", "Be", "Be", "Te", "Te", "Te", "Te", "Be", "Be", "Be", "Be", "Te", "Te", "Te", "Te", "Be", "Be", "Be", "Be", "Te", "Te", "Te", "Te", "Be", "Be", "Be", "Be", "Te", "Te", "Te", "Te", "Be", "Be", "Be", "Be", "Te", "Te", "Te", "Te", "Be", "Be", "Be", "Be", "Te", "Te", "Te", "Te", "Be", "Be", "Be", "Be", "Be", "Be", "Be", "Be", "Te", "Te", "Te", "Te", "Te", "Te", "Te", "Be", "Zr", "Te", "Zr", "Zr", "Zr", "Zr", "Zr", "Te", "Zr", "Zr", "Zr", "Zr", "Zr", "Zr", "Zr", "Zr", "Zr", "Zr", "Zr", "Zr", "Cu", "Cu", "Cu", "Cu", "Cu", "Cu", "Cu", "Cu", "Cu", "Zr", "Zr", "Zr", "Zr", "Zr", "Zr", "Zr", "Zr", "Zr", "Zr", "Zr", "Zr", "Zr", "Zr", "Zr", "Zr", "Zr", "Zr"], "cartesian_positions_angstrom": [[-6.896, 7.752, -15.201], [2.922, 6.349, -15.259], [-9.915, 8.393, -15.096], [-4.009, 4.063, -15.072], [-0.58, 3.298, -15.056], [-10.205, 5.728, -15.099], [-7.504, 5.024, -15.079], [-3.85, 7.578, -14.836], [-0.235, 6.953, -14.861], [-8.045, 9.951, -14.384], [1.428, 4.895, -13.734], [-2.063, 5.424, -13.622], [-5.599, 9.273, -13.565], [-5.484, 6.048, -13.447], [-1.908, 8.494, -13.299], [-2.432, 2.329, -13.18], [-8.555, 7.229, -13.143], [0.448, 1.313, -13.084], [-8.113, 9.899, -11.956], [-7.671, 4.685, -11.876], [-0.28, 3.948, -11.747], [-3.974, 4.311, -11.698], [-1.988, 7.106, -10.16], [-10.007, 7.057, -10.132], [-2.102, 1.298, -10.104], [-5.906, 7.227, -10.049], [-8.038, 11.349, -9.897], [-0.097, 5.591, -9.876], [-3.98, 5.778, -9.776], [-7.888, 5.845, -9.782], [-2.033, 2.762, -8.051], [-10.022, 8.488, -8.044], [-1.974, 8.476, -8.053], [-5.956, 8.533, -7.998], [-8.003, 9.886, -7.988], [-7.957, 4.263, -7.965], [-3.987, 4.226, -7.938], [-0.036, 4.185, -7.943], [-6.004, 7.075, -6.004], [-2.001, 7.075, -6.004], [-10.006, 7.075, -6.004], [-2.001, 1.415, -6.004], [-8.005, 5.66, -6.004], [-4.002, 5.66, -6.004], [0.0, 0.0, -6.004], [0.0, 5.66, -6.004], [-8.005, 4.245, -4.002], [-4.002, 4.245, -4.002], [-8.005, 9.905, -4.002], [0.0, 4.245, -4.002], [-6.004, 8.49, -4.002], [-6.004, 2.83, -4.002], [2.001, 2.83, -4.002], [-2.001, 2.83, -4.002], [-6.004, 7.075, -2.001], [-2.001, 7.075, -2.001], [-10.006, 7.075, -2.001], [-2.001, 1.415, -2.001], [-8.005, 5.66, -2.001], [-4.002, 5.66, -2.001], [0.0, 0.0, -2.001], [0.0, 5.66, -2.001], [-8.005, 4.245, 0.0], [-4.002, 4.245, 0.0], [-8.005, 9.905, 0.0], [0.0, 4.245, 0.0], [-6.004, 8.49, 0.0], [-6.004, 2.83, 0.0], [2.001, 2.83, 0.0], [-2.001, 2.83, 0.0], [-6.004, 7.075, 2.001], [-2.001, 7.075, 2.001], [-10.006, 7.075, 2.001], [-2.001, 1.415, 2.001], [-8.005, 5.66, 2.001], [-4.002, 5.66, 2.001], [0.0, 0.0, 2.001], [0.0, 5.66, 2.001], [-8.005, 4.245, 4.002], [-4.002, 4.245, 4.002], [-8.005, 9.905, 4.002], [0.0, 4.245, 4.002], [-6.004, 8.49, 4.002], [-6.004, 2.83, 4.002], [2.001, 2.83, 4.002], [-2.001, 2.83, 4.002], [-6.004, 7.075, 6.004], [-2.001, 7.075, 6.004], [-10.006, 7.075, 6.004], [-2.001, 1.415, 6.004], [-8.005, 5.66, 6.004], [-4.002, 5.66, 6.004], [0.0, 0.0, 6.004], [0.0, 5.66, 6.004], [-4.038, 4.154, 7.952], [-8.02, 4.227, 7.973], [-0.008, 4.244, 8.009], [-7.969, 9.991, 8.063], [-9.95, 8.548, 7.98], [-6.015, 8.52, 7.977], [-2.001, 2.806, 8.019], [-2.069, 8.439, 8.024], [-4.072, 5.62, 9.807], [-8.088, 5.73, 9.866], [-11.861, 5.926, 9.987], [-0.064, 5.67, 9.982], [-6.056, 7.051, 9.937], [-2.038, 1.413, 10.048], [-9.888, 7.315, 10.019], [-2.113, 7.034, 10.054], [-8.092, 4.346, 11.934], [-4.162, 4.14, 12.066], [-0.23, 4.339, 12.089], [-2.092, 2.79, 12.078], [-4.284, 7.207, 12.261], [-7.521, 11.162, 12.499], [-2.432, 5.542, 14.154], [-6.362, 3.176, 14.142], [-9.134, 6.676, 14.112], [-5.776, 9.322, 14.231], [-0.418, 2.11, 14.277], [-6.071, 6.33, 14.459], [-3.34, 2.477, 14.594], [-8.802, 9.961, 14.703], [0.464, 5.16, 14.747], [-4.177, 7.562, 16.333], [-7.795, 4.907, 16.47], [-4.697, 4.465, 16.498], [-10.741, 5.495, 16.593], [-7.375, 7.998, 16.584], [-1.181, 6.992, 16.603], [1.484, 2.896, 16.559], [-1.56, 3.864, 16.634], [2.172, 6.37, 16.808], [-0.156, 2.018, 18.46], [-8.713, 9.862, 18.138], [-9.201, 7.043, 18.455], [-3.416, 2.608, 18.227], [0.341, 4.966, 18.2], [-2.455, 8.787, 18.374], [-2.965, 5.66, 18.34], [-5.5, 9.263, 18.328], [-5.902, 6.289, 18.292], [-11.001, 5.688, 20.012], [-7.347, 8.235, 20.08], [-7.786, 5.098, 19.891], [1.979, 6.304, 20.207], [1.586, 3.269, 20.163], [-1.038, 6.833, 20.088], [-1.55, 3.75, 20.116], [-4.221, 7.477, 20.003], [-4.644, 4.322, 20.073], [-0.179, 1.943, 22.334], [-8.597, 10.129, 22.383], [-9.163, 6.951, 22.212], [-3.305, 2.464, 22.39], [0.132, 5.021, 22.471], [-2.487, 8.754, 22.125], [-2.947, 5.622, 22.265], [-5.453, 9.5, 22.074], [-6.058, 6.273, 22.205]]}}, {"contact_face": "(101)", "contact_strains_percent": [1.6, -0.8], "area_angstrom2": 113.3, "formula": "Be64Cu24Te72Zr57", "electron_barrier_eV": 1.38, "hole_barrier_eV": 1.03, "interface_energy_J_per_m2": 0.22, "rough_electron_barriers_at_the_semiconductors_upper_and_lower_faces_from_the_field_in_its_middle_eV": [1.29, 1.46], "k_mesh": [4, 2, 1], "largest_force_eV_per_angstrom": 0.075, "relaxation_settled": true, "thickest_mixed_layer_angstrom": 3.0, "contact_atoms": 81, "contact_atoms_over_3.6_angstrom_from_the_semiconductors": 40, "structure_from_the_learned_potential": {"lattice_angstrom": [[-8.005, 5.66, 0.0], [-4.002, -11.32, 0.0], [-3.664, 3.302, 42.123]], "species": ["Zr", "Zr", "Zr", "Zr", "Zr", "Zr", "Cu", "Be", "Cu", "Cu", "Cu", "Cu", "Zr", "Be", "Cu", "Be", "Zr", "Zr", "Zr", "Zr", "Te", "Zr", "Zr", "Te", "Zr", "Te", "Zr", "Te", "Te", "Te", "Te", "Be", "Te", "Be", "Te", "Be", "Te", "Te", "Be", "Be", "Te", "Te", "Be", "Te", "Te", "Be", "Be", "Be", "Te", "Be", "Be", "Be", "Be", "Be", "Be", "Te", "Te", "Te", "Te", "Te", "Te", "Te", "Te", "Te", "Te", "Be", "Be", "Be", "Be", "Be", "Te", "Te", "Te", "Te", "Te", "Be", "Be", "Be", "Be", "Be", "Te", "Te", "Te", "Te", "Te", "Be", "Be", "Be", "Be", "Be", "Te", "Te", "Te", "Te", "Te", "Be", "Be", "Be", "Be", "Be", "Te", "Te", "Te", "Te", "Te", "Be", "Be", "Be", "Be", "Be", "Te", "Te", "Te", "Te", "Te", "Be", "Be", "Be", "Be", "Be", "Te", "Te", "Te", "Te", "Te", "Be", "Be", "Be", "Be", "Be", "Te", "Te", "Te", "Te", "Te", "Be", "Be", "Be", "Be", "Be", "Be", "Be", "Be", "Te", "Be", "Be", "Te", "Te", "Te", "Te", "Te", "Te", "Te", "Te", "Te", "Zr", "Zr", "Be", "Zr", "Zr", "Zr", "Zr", "Zr", "Zr", "Zr", "Te", "Zr", "Zr", "Zr", "Cu", "Cu", "Cu", "Cu", "Cu", "Cu", "Zr", "Zr", "Zr", "Zr", "Zr", "Zr", "Zr", "Zr", "Zr", "Zr", "Zr", "Zr", "Cu", "Cu", "Cu", "Cu", "Cu", "Cu", "Zr", "Zr", "Zr", "Zr", "Zr", "Zr", "Zr", "Zr", "Zr", "Zr", "Zr", "Zr", "Cu", "Cu", "Cu", "Cu", "Cu", "Cu", "Zr", "Zr", "Zr", "Zr", "Zr", "Zr"], "cartesian_positions_angstrom": [[-3.755, -1.721, -18.622], [-9.292, 2.125, -18.495], [-11.187, -3.567, -18.406], [-6.365, 0.076, -18.23], [-5.868, -7.393, -18.324], [-8.704, -5.546, -18.083], [-5.53, -10.148, -17.429], [-9.197, -0.234, -17.274], [-6.156, -2.683, -17.129], [-5.136, 3.112, -17.292], [-7.291, 4.419, -17.207], [-3.048, -6.942, -16.786], [-3.735, -4.178, -16.434], [-4.563, -1.374, -16.321], [-7.531, -0.89, -16.118], [-11.091, -4.997, -16.268], [-8.808, -3.236, -16.176], [-1.803, -1.275, -16.102], [-4.051, 1.118, -16.033], [-7.643, 1.938, -16.046], [-7.257, -7.096, -15.794], [-4.564, -8.467, -15.41], [-9.886, -6.92, -14.641], [-6.1, -4.028, -14.458], [-9.732, -0.908, -14.446], [-1.941, -3.679, -14.176], [-5.935, -1.173, -14.205], [-2.125, 0.986, -13.89], [-10.313, -4.064, -13.905], [-5.9, 1.633, -13.771], [-4.01, -6.994, -12.244], [-6.056, -8.552, -12.108], [-7.985, -6.994, -12.085], [-5.988, -2.996, -12.047], [-7.893, 4.301, -12.034], [-1.941, -2.71, -11.943], [-8.0, -1.412, -12.016], [-4.056, -1.465, -11.925], [-10.092, -2.772, -11.831], [-5.926, 2.959, -11.702], [-1.991, -4.254, -10.052], [-1.995, 1.431, -10.032], [-4.006, -5.654, -10.086], [-6.024, -4.297, -10.027], [-9.997, -4.24, -9.947], [-7.988, 5.686, -10.021], [-8.021, -5.685, -10.016], [-4.007, -0.002, -9.961], [-5.987, 1.391, -9.905], [-7.991, 0.026, -9.976], [-6.001, -8.491, -8.01], [-1.995, -2.847, -8.008], [-5.994, -2.837, -8.01], [-10.008, -2.812, -7.969], [-6.01, 2.849, -7.956], [-4.002, -7.063, -8.056], [-8.012, 4.252, -8.02], [-8.004, -7.078, -8.008], [-7.999, -1.421, -8.009], [-3.988, -1.436, -7.99], [-6.004, -4.245, -6.004], [-6.004, 1.415, -6.004], [-2.001, -4.245, -6.004], [-6.004, -9.905, -6.004], [-10.006, -4.245, -6.004], [-4.002, 0.0, -6.004], [-8.005, -5.66, -6.004], [0.0, 0.0, -6.004], [-4.002, -5.66, -6.004], [-8.005, 0.0, -6.004], [-4.002, -1.415, -4.002], [-8.005, -7.075, -4.002], [-8.005, 4.245, -4.002], [-4.002, -7.075, -4.002], [-8.005, -1.415, -4.002], [-6.004, -8.49, -4.002], [-6.004, -2.83, -4.002], [-10.006, -2.83, -4.002], [-2.001, -2.83, -4.002], [-6.004, 2.83, -4.002], [-6.004, -9.905, -2.001], [-6.004, -4.245, -2.001], [-10.006, -4.245, -2.001], [-2.001, -4.245, -2.001], [-6.004, 1.415, -2.001], [-4.002, -5.66, -2.001], [-4.002, 0.0, -2.001], [-8.005, 0.0, -2.001], [-4.002, -11.32, -2.001], [-8.005, -5.66, -2.001], [-4.002, -7.075, 0.0], [-4.002, -1.415, 0.0], [-8.005, -1.415, 0.0], [-8.005, 4.245, 0.0], [-8.005, -7.075, 0.0], [-2.001, -2.83, 0.0], [-6.004, -8.49, 0.0], [-6.004, 2.83, 0.0], [-10.006, -2.83, 0.0], [-6.004, -2.83, 0.0], [-2.001, -4.245, 2.001], [-6.004, -9.905, 2.001], [-6.004, 1.415, 2.001], [-10.006, -4.245, 2.001], [-6.004, -4.245, 2.001], [-4.002, -11.32, 2.001], [-4.002, -5.66, 2.001], [-8.005, -5.66, 2.001], [-8.005, 0.0, 2.001], [-4.002, 0.0, 2.001], [-8.005, 4.245, 4.002], [-4.002, -7.075, 4.002], [-8.005, -7.075, 4.002], [-8.005, -1.415, 4.002], [-4.002, -1.415, 4.002], [-10.006, -2.83, 4.002], [-2.001, -2.83, 4.002], [-6.004, -2.83, 4.002], [-6.004, 2.83, 4.002], [-6.004, -8.49, 4.002], [-10.006, -4.245, 6.004], [-2.001, -4.245, 6.004], [-6.004, -4.245, 6.004], [-6.004, 1.415, 6.004], [-6.004, -9.905, 6.004], [-8.005, 0.0, 6.004], [-4.002, -11.32, 6.004], [-4.002, 0.0, 6.004], [-8.005, -5.66, 6.004], [-4.002, -5.66, 6.004], [-3.987, -1.462, 7.908], [-8.015, -7.109, 7.951], [-8.016, -1.435, 8.018], [-3.99, -7.08, 8.003], [-8.021, 4.241, 8.017], [-6.036, 2.855, 7.975], [-5.986, -8.486, 8.019], [-6.014, -2.838, 7.999], [-10.01, -2.826, 8.03], [-1.99, -2.885, 8.075], [-8.033, -5.545, 9.761], [-4.002, 0.061, 9.74], [-8.072, 0.033, 9.943], [-6.073, 1.44, 9.986], [-3.999, -5.707, 9.998], [-7.962, 5.604, 10.018], [-5.979, -4.256, 10.002], [-1.951, 1.415, 10.078], [-10.02, -4.174, 10.166], [-2.032, -4.237, 10.215], [-4.168, -1.407, 11.585], [-8.172, -6.98, 11.734], [-8.012, -1.279, 12.097], [-4.088, -7.145, 12.059], [-7.964, 4.27, 12.099], [-4.115, 1.548, 12.183], [-7.768, -4.248, 12.356], [-5.432, -9.236, 12.712], [-7.748, 1.436, 13.138], [-10.631, -3.74, 13.468], [-2.361, -2.54, 13.49], [-6.311, -6.819, 13.909], [-5.469, -0.606, 13.953], [-9.762, -7.065, 14.219], [-2.647, -5.745, 14.289], [-5.31, -3.752, 14.405], [-0.71, 0.103, 14.482], [-8.116, -2.222, 14.805], [-3.417, 1.749, 14.796], [-8.102, -4.911, 15.085], [-6.052, 1.751, 15.262], [-8.414, 3.03, 15.532], [-3.067, -0.892, 15.686], [-10.592, -2.333, 15.83], [-4.777, -6.391, 15.978], [-8.259, 0.392, 16.404], [-10.344, -5.078, 16.545], [-5.079, -8.955, 16.553], [-3.035, -3.467, 16.501], [-7.732, -7.198, 16.664], [-5.697, -1.542, 16.741], [-8.474, -2.573, 17.758], [-6.49, 3.164, 17.531], [-2.948, -6.226, 17.736], [-1.069, -0.671, 17.548], [-5.984, -4.519, 17.372], [-3.921, 1.103, 17.601], [-9.061, 2.2, 18.426], [-11.17, -3.222, 18.579], [-3.484, -1.497, 18.525], [-5.47, -7.027, 18.636], [-6.484, 0.449, 18.666], [-8.356, -5.262, 18.743], [-10.867, -5.856, 19.722], [-8.848, -0.235, 19.812], [-5.576, -9.764, 19.683], [-3.62, -4.057, 19.68], [-8.147, -7.895, 19.693], [-6.166, -2.27, 19.703], [-9.02, -3.278, 20.742], [-6.938, 2.455, 20.598], [-3.623, -7.034, 20.774], [-1.578, -1.513, 20.622], [-6.326, -5.22, 20.662], [-4.363, 0.372, 20.569], [-1.698, -4.099, 21.732], [-3.655, -9.562, 21.905], [-3.976, -2.19, 21.84], [-6.003, -7.893, 21.767], [-6.874, -0.341, 21.573], [-8.866, -5.996, 21.699], [-7.33, 4.673, 22.818], [-9.416, -1.068, 22.919], [-2.141, 0.689, 22.687], [-4.078, -4.793, 22.938], [-4.608, 2.69, 22.723], [-6.743, -2.84, 22.807]]}, "structure_relaxed_in_r2scan": {"lattice_angstrom": [[-8.005, 5.66, 0.0], [-4.002, -11.32, 0.0], [-3.575, 3.368, 42.083]], "species": ["Zr", "Zr", "Zr", "Zr", "Zr", "Zr", "Cu", "Be", "Cu", "Cu", "Cu", "Cu", "Zr", "Be", "Cu", "Be", "Zr", "Zr", "Zr", "Zr", "Te", "Zr", "Zr", "Te", "Zr", "Te", "Zr", "Te", "Te", "Te", "Te", "Be", "Te", "Be", "Te", "Be", "Te", "Te", "Be", "Be", "Te", "Te", "Be", "Te", "Te", "Be", "Be", "Be", "Te", "Be", "Be", "Be", "Be", "Be", "Be", "Te", "Te", "Te", "Te", "Te", "Te", "Te", "Te", "Te", "Te", "Be", "Be", "Be", "Be", "Be", "Te", "Te", "Te", "Te", "Te", "Be", "Be", "Be", "Be", "Be", "Te", "Te", "Te", "Te", "Te", "Be", "Be", "Be", "Be", "Be", "Te", "Te", "Te", "Te", "Te", "Be", "Be", "Be", "Be", "Be", "Te", "Te", "Te", "Te", "Te", "Be", "Be", "Be", "Be", "Be", "Te", "Te", "Te", "Te", "Te", "Be", "Be", "Be", "Be", "Be", "Te", "Te", "Te", "Te", "Te", "Be", "Be", "Be", "Be", "Be", "Te", "Te", "Te", "Te", "Te", "Be", "Be", "Be", "Be", "Be", "Be", "Be", "Be", "Te", "Be", "Be", "Te", "Te", "Te", "Te", "Te", "Te", "Te", "Te", "Te", "Zr", "Zr", "Be", "Zr", "Zr", "Zr", "Zr", "Zr", "Zr", "Zr", "Te", "Zr", "Zr", "Zr", "Cu", "Cu", "Cu", "Cu", "Cu", "Cu", "Zr", "Zr", "Zr", "Zr", "Zr", "Zr", "Zr", "Zr", "Zr", "Zr", "Zr", "Zr", "Cu", "Cu", "Cu", "Cu", "Cu", "Cu", "Zr", "Zr", "Zr", "Zr", "Zr", "Zr", "Zr", "Zr", "Zr", "Zr", "Zr", "Zr", "Cu", "Cu", "Cu", "Cu", "Cu", "Cu", "Zr", "Zr", "Zr", "Zr", "Zr", "Zr"], "cartesian_positions_angstrom": [[-3.732, -1.666, -18.598], [-9.335, 2.272, -18.581], [-11.234, -3.69, -18.378], [-6.407, 0.103, -18.072], [-5.959, -7.503, -18.343], [-8.814, -5.72, -18.296], [-5.551, -10.177, -17.39], [-9.176, 0.096, -17.406], [-6.093, -2.491, -17.168], [-5.337, 3.049, -17.158], [-7.382, 4.468, -17.217], [-2.512, -7.212, -16.814], [-3.62, -4.031, -16.504], [-4.42, -1.238, -16.305], [-8.002, -1.222, -16.257], [-11.256, -4.998, -16.141], [-8.459, -3.733, -16.062], [-1.794, -1.222, -16.012], [-4.035, 1.246, -15.995], [-7.695, 1.961, -16.031], [-7.382, -6.868, -15.878], [-4.464, -8.287, -15.481], [-9.986, -6.924, -14.62], [-5.917, -4.02, -14.345], [-9.787, -1.009, -14.366], [-1.919, -3.756, -14.128], [-6.141, -1.138, -14.492], [-2.033, 1.143, -13.93], [-10.304, -4.053, -13.906], [-5.908, 1.596, -13.774], [-4.007, -7.002, -12.173], [-6.056, -8.531, -12.054], [-8.009, -7.012, -12.057], [-5.936, -2.92, -12.032], [-7.915, 4.288, -12.013], [-1.993, -2.682, -11.952], [-7.965, -1.411, -11.99], [-4.074, -1.387, -12.026], [-10.052, -2.756, -11.82], [-5.952, 2.922, -11.712], [-1.998, -4.228, -10.042], [-2.005, 1.419, -10.021], [-3.996, -5.643, -10.062], [-6.01, -4.276, -10.029], [-9.993, -4.237, -9.945], [-7.987, 5.686, -10.021], [-8.007, -5.674, -10.025], [-4.018, -0.02, -10.006], [-5.991, 1.392, -9.89], [-8.0, 0.038, -9.976], [-6.003, -8.493, -8.016], [-1.996, -2.836, -8.009], [-5.994, -2.835, -8.021], [-10.006, -2.811, -7.977], [-6.005, 2.853, -7.959], [-4.002, -7.064, -8.037], [-8.009, 4.256, -8.01], [-8.001, -7.071, -8.004], [-8.002, -1.416, -8.004], [-3.993, -1.427, -8.001], [-6.004, -4.245, -6.004], [-6.004, 1.415, -6.004], [-2.001, -4.245, -6.004], [-6.004, -9.905, -6.004], [-10.006, -4.245, -6.004], [-4.002, 0.0, -6.004], [-8.005, -5.66, -6.004], [0.0, 0.0, -6.004], [-4.002, -5.66, -6.004], [-8.005, 0.0, -6.004], [-4.002, -1.415, -4.002], [-8.005, -7.075, -4.002], [-8.005, 4.245, -4.002], [-4.002, -7.075, -4.002], [-8.005, -1.415, -4.002], [-6.004, -8.49, -4.002], [-6.004, -2.83, -4.002], [-10.006, -2.83, -4.002], [-2.001, -2.83, -4.002], [-6.004, 2.83, -4.002], [-6.004, -9.905, -2.001], [-6.004, -4.245, -2.001], [-10.006, -4.245, -2.001], [-2.001, -4.245, -2.001], [-6.004, 1.415, -2.001], [-4.002, -5.66, -2.001], [-4.002, 0.0, -2.001], [-8.005, 0.0, -2.001], [-4.002, -11.32, -2.001], [-8.005, -5.66, -2.001], [-4.002, -7.075, 0.0], [-4.002, -1.415, 0.0], [-8.005, -1.415, 0.0], [-8.005, 4.245, 0.0], [-8.005, -7.075, 0.0], [-2.001, -2.83, 0.0], [-6.004, -8.49, 0.0], [-6.004, 2.83, 0.0], [-10.006, -2.83, 0.0], [-6.004, -2.83, 0.0], [-2.001, -4.245, 2.001], [-6.004, -9.905, 2.001], [-6.004, 1.415, 2.001], [-10.006, -4.245, 2.001], [-6.004, -4.245, 2.001], [-4.002, -11.32, 2.001], [-4.002, -5.66, 2.001], [-8.005, -5.66, 2.001], [-8.005, 0.0, 2.001], [-4.002, 0.0, 2.001], [-8.005, 4.245, 4.002], [-4.002, -7.075, 4.002], [-8.005, -7.075, 4.002], [-8.005, -1.415, 4.002], [-4.002, -1.415, 4.002], [-10.006, -2.83, 4.002], [-2.001, -2.83, 4.002], [-6.004, -2.83, 4.002], [-6.004, 2.83, 4.002], [-6.004, -8.49, 4.002], [-10.006, -4.245, 6.004], [-2.001, -4.245, 6.004], [-6.004, -4.245, 6.004], [-6.004, 1.415, 6.004], [-6.004, -9.905, 6.004], [-8.005, 0.0, 6.004], [-4.002, -11.32, 6.004], [-4.002, 0.0, 6.004], [-8.005, -5.66, 6.004], [-4.002, -5.66, 6.004], [-3.998, -1.456, 7.904], [-8.028, -7.115, 7.946], [-8.018, -1.447, 8.009], [-3.991, -7.088, 7.994], [-8.021, 4.244, 8.018], [-6.046, 2.846, 7.986], [-5.996, -8.482, 8.011], [-6.018, -2.846, 8.008], [-10.012, -2.852, 8.059], [-1.988, -2.878, 8.076], [-8.031, -5.6, 9.795], [-4.01, 0.072, 9.735], [-8.077, -0.009, 9.944], [-6.096, 1.435, 9.998], [-4.0, -5.698, 9.981], [-7.974, 5.6, 10.041], [-6.004, -4.292, 9.981], [-1.958, 1.409, 10.025], [-10.012, -4.213, 10.174], [-2.014, -4.25, 10.187], [-4.231, -1.45, 11.542], [-8.138, -7.046, 11.775], [-8.103, -1.274, 12.16], [-4.072, -7.111, 12.034], [-8.018, 4.322, 12.158], [-4.092, 1.467, 12.218], [-7.724, -4.321, 12.452], [-5.403, -9.244, 12.724], [-7.732, 1.492, 12.978], [-10.613, -3.648, 13.454], [-2.438, -2.465, 13.519], [-6.22, -6.864, 13.947], [-5.496, -0.656, 13.945], [-9.762, -6.987, 14.197], [-2.528, -5.681, 14.202], [-5.33, -3.793, 14.434], [-0.746, 0.23, 14.521], [-8.097, -2.214, 14.894], [-3.419, 1.776, 14.831], [-8.043, -4.886, 15.117], [-6.08, 1.774, 15.12], [-8.461, 3.036, 15.51], [-3.095, -0.898, 15.673], [-10.562, -2.214, 15.808], [-4.706, -6.175, 15.926], [-8.255, 0.443, 16.38], [-10.34, -4.979, 16.552], [-5.065, -8.83, 16.584], [-3.044, -3.476, 16.534], [-7.7, -7.109, 16.669], [-5.666, -1.482, 16.765], [-8.429, -2.49, 17.822], [-6.471, 3.23, 17.425], [-2.949, -6.21, 17.79], [-1.066, -0.602, 17.51], [-5.959, -4.442, 17.48], [-3.916, 1.145, 17.582], [-9.022, 2.33, 18.358], [-11.122, -3.23, 18.695], [-3.432, -1.477, 18.507], [-5.486, -7.001, 18.763], [-6.492, 0.512, 18.572], [-8.378, -5.188, 18.774], [-10.857, -5.898, 19.685], [-8.817, -0.104, 19.814], [-5.575, -9.745, 19.633], [-3.561, -3.976, 19.774], [-8.162, -7.841, 19.626], [-6.106, -2.131, 19.795], [-8.943, -3.143, 20.747], [-6.89, 2.436, 20.565], [-3.568, -6.928, 20.79], [-1.57, -1.502, 20.65], [-6.29, -5.098, 20.683], [-4.339, 0.442, 20.552], [-1.663, -4.092, 21.9], [-3.506, -9.588, 21.603], [-3.973, -2.167, 22.02], [-6.028, -7.791, 21.525], [-7.027, -0.396, 21.716], [-8.809, -5.844, 21.615], [-7.281, 4.696, 22.797], [-9.462, -1.06, 23.015], [-2.045, 0.761, 22.63], [-4.077, -4.777, 23.052], [-4.512, 2.829, 22.634], [-6.738, -2.832, 22.913]]}}, {"contact_face": "(001)", "contact_strains_percent": [1.6, -4.2], "area_angstrom2": 90.6, "formula": "Be48Cu18Te54Zr45", "electron_barrier_eV": 1.51, "hole_barrier_eV": 0.89, "interface_energy_J_per_m2": 0.33, "rough_electron_barriers_at_the_semiconductors_upper_and_lower_faces_from_the_field_in_its_middle_eV": [1.74, 1.29], "k_mesh": [4, 4, 1], "largest_force_eV_per_angstrom": 0.106, "relaxation_settled": true, "thickest_mixed_layer_angstrom": 0.0, "contact_atoms": 63, "contact_atoms_over_3.6_angstrom_from_the_semiconductors": 43, "structure_from_the_learned_potential": {"lattice_angstrom": [[8.005, 5.66, 0.0], [-8.005, 5.66, 0.0], [1.466, 2.604, 40.442]], "species": ["Zr", "Zr", "Zr", "Zr", "Zr", "Zr", "Zr", "Zr", "Zr", "Zr", "Zr", "Zr", "Zr", "Zr", "Zr", "Zr", "Zr", "Zr", "Te", "Be", "Be", "Te", "Te", "Be", "Te", "Te", "Te", "Te", "Te", "Be", "Be", "Be", "Te", "Be", "Be", "Be", "Be", "Be", "Te", "Te", "Te", "Te", "Te", "Te", "Te", "Te", "Be", "Be", "Be", "Be", "Te", "Te", "Te", "Te", "Be", "Be", "Be", "Be", "Te", "Te", "Te", "Te", "Be", "Be", "Be", "Be", "Te", "Te", "Te", "Te", "Be", "Be", "Be", "Be", "Te", "Te", "Te", "Te", "Be", "Be", "Be", "Be", "Te", "Te", "Te", "Te", "Be", "Be", "Be", "Be", "Te", "Te", "Te", "Te", "Be", "Be", "Be", "Be", "Te", "Te", "Te", "Te", "Be", "Be", "Be", "Be", "Be", "Be", "Be", "Be", "Te", "Te", "Te", "Te", "Be", "Te", "Te", "Te", "Te", "Te", "Zr", "Zr", "Zr", "Zr", "Zr", "Zr", "Zr", "Zr", "Zr", "Cu", "Cu", "Cu", "Cu", "Cu", "Cu", "Cu", "Cu", "Cu", "Zr", "Zr", "Zr", "Zr", "Zr", "Zr", "Zr", "Zr", "Zr", "Zr", "Zr", "Zr", "Zr", "Zr", "Zr", "Zr", "Zr", "Zr", "Cu", "Cu", "Cu", "Cu", "Cu", "Cu", "Cu", "Cu", "Cu"], "cartesian_positions_angstrom": [[-4.56, 3.396, -16.814], [-1.04, 8.476, -16.787], [-2.77, 5.901, -16.702], [-1.872, 1.504, -16.704], [-0.016, 3.967, -16.637], [1.659, 6.55, -16.74], [4.244, 4.67, -16.664], [-7.28, 5.279, -16.622], [2.521, 2.093, -16.413], [-2.177, 3.74, -14.481], [-0.526, 6.337, -14.53], [-4.866, 5.279, -14.514], [-3.03, 8.08, -14.5], [6.345, 4.983, -14.404], [1.099, 8.733, -14.362], [3.795, 7.051, -14.51], [0.1, 1.691, -14.242], [2.061, 4.5, -14.289], [2.632, 1.932, -13.05], [-0.884, 8.211, -12.504], [1.085, 6.813, -12.381], [4.237, 5.041, -12.329], [-0.162, 4.419, -12.253], [-2.41, 1.671, -12.396], [-4.228, 3.458, -12.34], [0.17, 10.453, -12.141], [-1.937, 7.191, -10.193], [1.933, 6.927, -10.031], [6.067, 7.077, -9.968], [4.046, 5.699, -9.921], [-0.092, 5.588, -9.966], [-3.978, 6.008, -9.644], [-5.989, 7.182, -9.868], [-7.905, 5.734, -9.857], [-1.985, 8.475, -8.04], [1.968, 8.469, -8.044], [-1.994, 2.847, -7.98], [2.003, 2.885, -7.918], [-3.995, 4.227, -8.047], [4.025, 4.237, -8.003], [0.01, 9.876, -7.999], [-0.032, 4.237, -7.98], [2.001, 7.075, -6.004], [-2.001, 7.075, -6.004], [-2.001, 1.415, -6.004], [2.001, 1.415, -6.004], [-4.002, 5.66, -6.004], [-8.005, 5.66, -6.004], [0.0, 5.66, -6.004], [4.002, 5.66, -6.004], [-4.002, 4.245, -4.002], [0.0, 9.905, -4.002], [0.0, 4.245, -4.002], [4.002, 4.245, -4.002], [-2.001, 8.49, -4.002], [2.001, 2.83, -4.002], [2.001, 8.49, -4.002], [-2.001, 2.83, -4.002], [-2.001, 7.075, -2.001], [2.001, 1.415, -2.001], [2.001, 7.075, -2.001], [-2.001, 1.415, -2.001], [0.0, 0.0, -2.001], [4.002, 5.66, -2.001], [-4.002, 5.66, -2.001], [0.0, 5.66, -2.001], [0.0, 9.905, 0.0], [4.002, 4.245, 0.0], [-4.002, 4.245, 0.0], [0.0, 4.245, 0.0], [2.001, 2.83, 0.0], [-2.001, 2.83, 0.0], [-2.001, 8.49, 0.0], [2.001, 8.49, 0.0], [2.001, 1.415, 2.001], [-2.001, 1.415, 2.001], [-2.001, 7.075, 2.001], [2.001, 7.075, 2.001], [4.002, 5.66, 2.001], [0.0, 5.66, 2.001], [-8.005, 5.66, 2.001], [-4.002, 5.66, 2.001], [4.002, 4.245, 4.002], [0.0, 4.245, 4.002], [0.0, 9.905, 4.002], [-4.002, 4.245, 4.002], [-2.001, 2.83, 4.002], [2.001, 8.49, 4.002], [2.001, 2.83, 4.002], [-2.001, 8.49, 4.002], [-2.001, 1.415, 6.004], [2.001, 7.075, 6.004], [2.001, 1.415, 6.004], [-2.001, 7.075, 6.004], [0.0, 5.66, 6.004], [-4.002, 5.66, 6.004], [4.002, 5.66, 6.004], [0.0, 0.0, 6.004], [-0.028, 4.159, 7.966], [4.009, 4.264, 8.015], [-4.019, 4.209, 8.027], [0.032, 9.97, 8.078], [-1.965, 8.568, 7.938], [2.027, 2.82, 7.999], [1.968, 8.452, 8.049], [-2.039, 2.794, 8.064], [-0.053, 5.904, 9.529], [-3.996, 6.09, 9.486], [3.921, 5.701, 9.959], [-7.882, 5.84, 10.024], [-1.956, 7.222, 9.925], [1.925, 7.032, 10.043], [-5.943, 7.275, 10.077], [5.96, 7.044, 10.175], [-2.238, 2.17, 12.562], [0.287, 10.889, 12.589], [-0.334, 4.024, 12.601], [3.374, 8.863, 12.623], [3.924, 4.698, 12.652], [-3.109, 6.37, 12.951], [1.003, 8.745, 14.59], [-5.385, 5.595, 14.566], [-0.057, 1.842, 14.63], [6.239, 5.113, 14.639], [1.727, 4.376, 14.69], [-0.819, 6.296, 14.72], [3.678, 6.906, 14.688], [-2.58, 3.867, 14.732], [-3.593, 8.366, 14.854], [-1.21, 8.59, 16.285], [2.164, 2.038, 16.311], [1.469, 6.624, 16.353], [0.531, 10.945, 16.361], [3.126, 9.203, 16.402], [5.804, 7.313, 16.458], [-0.448, 3.991, 16.474], [-3.243, 5.955, 16.459], [4.013, 4.882, 16.491], [-0.874, 6.318, 18.033], [0.913, 8.809, 18.112], [-5.35, 5.655, 18.188], [1.81, 4.385, 18.04], [3.575, 6.995, 18.143], [-2.666, 3.816, 18.18], [-3.543, 8.178, 18.091], [6.261, 5.036, 18.066], [0.028, 1.852, 18.133], [-0.379, 4.138, 20.266], [1.356, 6.594, 20.279], [3.132, 9.11, 20.364], [2.236, 2.23, 20.313], [4.02, 4.709, 20.232], [5.804, 7.227, 20.312], [-3.065, 6.041, 20.312], [-1.338, 8.497, 20.295], [0.399, 10.983, 20.338], [-0.022, 1.97, 21.997], [1.937, 4.427, 22.051], [3.6, 6.75, 22.022], [-5.36, 5.708, 21.959], [-3.613, 8.357, 22.106], [6.022, 5.03, 22.104], [-2.558, 3.805, 21.966], [-0.765, 6.322, 22.068], [0.892, 8.746, 22.049]]}, "structure_relaxed_in_r2scan": {"lattice_angstrom": [[8.005, 5.66, 0.0], [-8.005, 5.66, 0.0], [1.453, 2.608, 40.48]], "species": ["Zr", "Zr", "Zr", "Zr", "Zr", "Zr", "Zr", "Zr", "Zr", "Zr", "Zr", "Zr", "Zr", "Zr", "Zr", "Zr", "Zr", "Zr", "Te", "Be", "Be", "Te", "Te", "Be", "Te", "Te", "Te", "Te", "Te", "Be", "Be", "Be", "Te", "Be", "Be", "Be", "Be", "Be", "Te", "Te", "Te", "Te", "Te", "Te", "Te", "Te", "Be", "Be", "Be", "Be", "Te", "Te", "Te", "Te", "Be", "Be", "Be", "Be", "Te", "Te", "Te", "Te", "Be", "Be", "Be", "Be", "Te", "Te", "Te", "Te", "Be", "Be", "Be", "Be", "Te", "Te", "Te", "Te", "Be", "Be", "Be", "Be", "Te", "Te", "Te", "Te", "Be", "Be", "Be", "Be", "Te", "Te", "Te", "Te", "Be", "Be", "Be", "Be", "Te", "Te", "Te", "Te", "Be", "Be", "Be", "Be", "Be", "Be", "Be", "Be", "Te", "Te", "Te", "Te", "Be", "Te", "Te", "Te", "Te", "Te", "Zr", "Zr", "Zr", "Zr", "Zr", "Zr", "Zr", "Zr", "Zr", "Cu", "Cu", "Cu", "Cu", "Cu", "Cu", "Cu", "Cu", "Cu", "Zr", "Zr", "Zr", "Zr", "Zr", "Zr", "Zr", "Zr", "Zr", "Zr", "Zr", "Zr", "Zr", "Zr", "Zr", "Zr", "Zr", "Zr", "Cu", "Cu", "Cu", "Cu", "Cu", "Cu", "Cu", "Cu", "Cu"], "cartesian_positions_angstrom": [[-4.553, 3.372, -16.781], [-1.038, 8.497, -16.765], [-2.724, 5.894, -16.745], [-1.867, 1.5, -16.709], [0.003, 4.0, -16.612], [1.664, 6.573, -16.711], [4.239, 4.677, -16.643], [-7.271, 5.281, -16.618], [2.512, 2.114, -16.389], [-2.191, 3.746, -14.514], [-0.556, 6.365, -14.517], [-4.827, 5.299, -14.549], [-3.017, 8.066, -14.501], [6.368, 4.982, -14.436], [1.107, 8.772, -14.4], [3.804, 7.057, -14.496], [0.06, 1.736, -14.255], [2.039, 4.524, -14.297], [2.623, 1.938, -13.067], [-0.871, 8.191, -12.494], [1.143, 6.808, -12.449], [4.259, 4.999, -12.333], [-0.167, 4.426, -12.236], [-2.383, 1.685, -12.408], [-4.233, 3.478, -12.324], [0.163, 10.398, -12.107], [-1.952, 7.173, -10.172], [1.927, 6.944, -10.047], [6.053, 7.092, -9.967], [4.041, 5.715, -9.933], [-0.094, 5.602, -9.953], [-3.982, 5.986, -9.644], [-5.999, 7.163, -9.857], [-7.933, 5.74, -9.856], [-1.993, 8.469, -8.043], [1.965, 8.468, -8.052], [-1.995, 2.853, -7.983], [2.006, 2.879, -7.922], [-4.003, 4.223, -8.031], [4.024, 4.24, -8.005], [-0.002, 9.873, -7.992], [-0.025, 4.236, -7.973], [2.001, 7.075, -6.004], [-2.001, 7.075, -6.004], [-2.001, 1.415, -6.004], [2.001, 1.415, -6.004], [-4.002, 5.66, -6.004], [-8.005, 5.66, -6.004], [0.0, 5.66, -6.004], [4.002, 5.66, -6.004], [-4.002, 4.245, -4.002], [0.0, 9.905, -4.002], [0.0, 4.245, -4.002], [4.002, 4.245, -4.002], [-2.001, 8.49, -4.002], [2.001, 2.83, -4.002], [2.001, 8.49, -4.002], [-2.001, 2.83, -4.002], [-2.001, 7.075, -2.001], [2.001, 1.415, -2.001], [2.001, 7.075, -2.001], [-2.001, 1.415, -2.001], [0.0, 0.0, -2.001], [4.002, 5.66, -2.001], [-4.002, 5.66, -2.001], [0.0, 5.66, -2.001], [0.0, 9.905, 0.0], [4.002, 4.245, 0.0], [-4.002, 4.245, 0.0], [0.0, 4.245, 0.0], [2.001, 2.83, 0.0], [-2.001, 2.83, 0.0], [-2.001, 8.49, 0.0], [2.001, 8.49, 0.0], [2.001, 1.415, 2.001], [-2.001, 1.415, 2.001], [-2.001, 7.075, 2.001], [2.001, 7.075, 2.001], [4.002, 5.66, 2.001], [0.0, 5.66, 2.001], [-8.005, 5.66, 2.001], [-4.002, 5.66, 2.001], [4.002, 4.245, 4.002], [0.0, 4.245, 4.002], [0.0, 9.905, 4.002], [-4.002, 4.245, 4.002], [-2.001, 2.83, 4.002], [2.001, 8.49, 4.002], [2.001, 2.83, 4.002], [-2.001, 8.49, 4.002], [-2.001, 1.415, 6.004], [2.001, 7.075, 6.004], [2.001, 1.415, 6.004], [-2.001, 7.075, 6.004], [0.0, 5.66, 6.004], [-4.002, 5.66, 6.004], [4.002, 5.66, 6.004], [0.0, 0.0, 6.004], [-0.023, 4.156, 7.955], [4.01, 4.264, 8.014], [-4.026, 4.2, 8.013], [0.027, 9.961, 8.069], [-1.971, 8.562, 7.949], [2.036, 2.822, 7.999], [1.959, 8.447, 8.05], [-2.035, 2.798, 8.065], [-0.059, 5.882, 9.542], [-3.998, 6.065, 9.483], [3.922, 5.682, 10.003], [-7.893, 5.845, 10.021], [-1.97, 7.2, 9.928], [1.914, 7.026, 10.03], [-5.938, 7.262, 10.065], [5.958, 7.049, 10.157], [-2.234, 2.074, 12.573], [0.26, 10.904, 12.553], [-0.269, 4.053, 12.584], [3.419, 8.884, 12.567], [3.918, 4.715, 12.626], [-3.091, 6.409, 12.998], [1.016, 8.736, 14.468], [-5.414, 5.578, 14.514], [-0.092, 1.84, 14.612], [6.238, 5.114, 14.637], [1.759, 4.416, 14.695], [-0.791, 6.265, 14.698], [3.724, 6.925, 14.674], [-2.569, 3.862, 14.686], [-3.58, 8.421, 14.858], [-1.107, 8.588, 16.221], [2.152, 2.011, 16.244], [1.451, 6.722, 16.308], [0.548, 10.932, 16.312], [3.105, 9.179, 16.355], [5.808, 7.31, 16.498], [-0.416, 3.967, 16.441], [-3.278, 5.963, 16.414], [4.006, 4.91, 16.464], [-0.893, 6.34, 18.038], [0.917, 8.818, 18.155], [-5.337, 5.669, 18.184], [1.805, 4.414, 18.07], [3.566, 6.992, 18.175], [-2.673, 3.814, 18.142], [-3.547, 8.18, 18.098], [6.265, 5.015, 18.092], [0.053, 1.849, 18.135], [-0.417, 4.127, 20.239], [1.333, 6.607, 20.289], [3.151, 9.144, 20.364], [2.238, 2.244, 20.316], [4.022, 4.729, 20.252], [5.821, 7.23, 20.296], [-3.072, 6.029, 20.312], [-1.344, 8.49, 20.308], [0.422, 10.993, 20.344], [-0.033, 1.976, 22.025], [1.906, 4.434, 22.08], [3.605, 6.79, 22.039], [-5.358, 5.743, 21.999], [-3.623, 8.351, 22.151], [6.013, 5.046, 22.152], [-2.565, 3.776, 22.004], [-0.762, 6.289, 22.111], [0.928, 8.751, 22.067]]}}], "notes_on_the_results": {"notes": ["in cells 1, 2, 3 and 4 the two interfaces together are rich in the semiconductor's anions, as the search could choose among a face's endings and add atoms; a real contact with fewer to draw on could have another barrier", "in 2 of its 4 cells the two crystals have mixed, so the interface isn't abrupt: the barrier there is that of the mixed layer found, and not of the contact's own crystal and face, and the interface energy includes the heat of that reaction, as far as this thin cell and short search let it go", "the search could add or remove atoms at the chemical potentials given, as if from a reservoir, and the interface energy includes what that gained; had the two crystals been their only source, with pure elements left over, the same cells would give 0.52 J/m², or less if those elements reacted in turn"]}, "run_times": ["structure search with the learned potential PET-MAD, 5 runs (161 to 217 atoms): 842 to 1,132 s each on 16 vCPUs (AMD EPYC).", "r²SCAN relaxation in our DFT code, 3 runs (161 to 165 atoms): 245 to 356 s each on 16 vCPUs (AMD EPYC).", "r²SCAN single point in our DFT code (162 atoms): 765 s on 60 vCPUs (AMD EPYC).", "r²SCAN single point in our DFT code (161 atoms): 180 s on 16 vCPUs (AMD EPYC).", "r²SCAN relaxation in our DFT code (217 atoms): 1,121 s on 60 vCPUs (Intel Xeon).", "r²SCAN single point in our DFT code, 2 runs (165 to 217 atoms): 161 to 282 s each on 60 vCPUs (AMD EPYC)."]}